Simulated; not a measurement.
{"formula": "Cs2HgCl4", "space_group": "Pnma", "property": "relaxed structure and ground state", "method": {"name": "vdW-DF-cx", "program": "VASP 6.6.1", "in_general": "The crystal is relaxed with density functional theory in VASP, a plane-wave PAW code, using vdW-DF-cx, a nonlocal van der Waals functional, with spin. DFT starts from a learned potential's guess (PET-MAD or PET-OMat) where that lies near the starting structure, and from the starting structure too where the guess goes far. A few collinear magnetic orders are tried wherever a moment survives, and the relaxation keeps the starting symmetry unless such an order lowers it. All this is at 0 K, for perfectly ordered crystals, without zero-point energy, spin–orbit coupling or a Hubbard U. VASP gives the energies, forces and stresses, and our own optimiser moves the atoms and the cell, with the stress corrected for the finite cutoff."}, "values": {"volume_Å3_per_atom": 35.19, "density_g_per_cm3": 4.1, "formation_energy_eV_per_atom": -1.584, "band_gap_eV": 2.92, "least_direct_gap_eV": 2.92, "magnetic_order": "none"}, "structure": {"cell": {"a": 9.882, "b": 7.483, "c": 13.325}, "sites": [["Cs", "4c", 0.0191, 0.25, 0.1728], ["Cs", "4c", 0.3861, 0.25, 0.9195], ["Hg", "4c", 0.2874, 0.25, 0.5771], ["Cl", "4c", 0.0353, 0.25, 0.9069], ["Cl", "4c", 0.1795, 0.25, 0.4043], ["Cl", "8d", 0.1719, 0.5164, 0.6528]], "relaxed_in": "vdW-DF-cx", "starting_structure": "a calculated one from the Materials Project", "before_relaxation": {"space_group": "Pnma", "cell": {"a": 9.948, "b": 7.573, "c": 13.672}, "sites": [["Cs", "4c", 0.0157, 0.25, 0.1773], ["Cs", "4c", 0.3851, 0.25, 0.9252], ["Hg", "4c", 0.2881, 0.25, 0.5756], ["Cl", "4c", 0.0354, 0.25, 0.9144], ["Cl", "4c", 0.1788, 0.25, 0.4069], ["Cl", "8d", 0.1754, 0.5139, 0.6519]]}}, "notes_on_the_results": {"notes": ["Relaxed Cs₂HgCl₄: space group Pnma, 28 atoms in the primitive cell, 35.19 Å³ per atom, 4.10 g/cm³", "Neighbours: Cs1 has 9 Cl at 3.47 to 3.93 Å. Cs2 has 8 Cl at 3.47 to 3.80 Å. Hg has 4 Cl (1 at 2.46, 2 at 2.51 and 1 at 2.54 Å) [HgCl₄ tetrahedron, angles 100 to 120°]. Cl1 has 1 Hg at 2.46 Å and 4 Cs (1 at 3.47, 1 at 3.55 and 2 at 3.93 Å). Cl2 has 1 Hg at 2.54 Å and 5 Cs at 3.47 to 3.80 Å. Cl3 has 1 Hg at 2.51 Å and 4 Cs at 3.47 to 3.61 Å. The shortest Cs–Hg distance is 3.97 Å.", "Formation energy: −1.584 eV per atom, from bcc Cs (space group Im-3m), β-Hg (space group I4/mmm; vdW-DF-cx puts this form 13 meV per atom lower than α-Hg) and Cl₂ molecules.", "Magnetism: no moments survive from a start with parallel spins.", "Band gap (vdW-DF-cx): 2.92 eV, direct, at Γ."]}, "run_times": {"this_calculation": ["The learned potential PET-MAD, first guess at the structure, which DFT may not use (28 atoms): 12 s on 4 vCPUs (AMD EPYC).", "VASP, vdW-DF-cx single point (28 atoms, 8 k-points, spin-polarised, light settings): 4.1 min on 32 vCPUs (AMD EPYC).", "The learned potential PET-OMat, finite-difference Hessian to precondition DFT's relaxation, 2 runs (28 atoms): 13 s each on 4 vCPUs (AMD EPYC).", "VASP, vdW-DF-cx relaxation, 2 runs (28 atoms): 11 min (24 k-points, 3 steps) and 12 min (8 k-points, 4 steps) on 32 vCPUs (Intel Xeon).", "VASP, vdW-DF-cx single point with band energies (28 atoms, 12 k-points, bands at 51 k-points): 10 min on 32 vCPUs (Intel Xeon).", "Together these used 20 vCPU-hours."]}}